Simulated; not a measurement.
{"formula": "Na4La3CeS8", "space_group": "R-3m", "property": "effective masses", "method": {"name": "r²SCAN+rVV10 without spin–orbit coupling or phonons, as the bare bands' conductivity masses, averaged over each edge's carriers at 300 K", "program": "The DFT code and BoltzTraP2 26.3.1", "known_error": "We have no test on magnets or on bands as narrow as its holes', whose masses depend strongly on the functional, and whose real carriers often hop as small polarons."}, "notes": ["A carrier's mass is the harmonic mean over directions.", "The distance to the next band is the least at one k-point, among the states within 0.1 eV of the edge.", "A density-of-states mass is that of one band with both spins which would hold as many carriers.", "The moments are held in their order, which a real crystal may have lost at 300 K. Another order, even of nearly the same energy, can halve or double a heavy mass.", "Values are capped at 50 mₑ. A heavier mass is only rough, and the interpolation's noise can make it far too light.", "The calculated cell is nearly 4 copies of a smaller one. That folds the bands, so the next band can be the same one, brought from another wavevector.", "The remaining notes are on the crystal's structure and ground state.", "r²SCAN leaves the 4f electron of trivalent Ce at the Fermi level, which can make an insulator a metal. A partly filled 4f shell has several states in r²SCAN, and a calculation can end in one that is up to 0.1 eV per atom above the lowest.", "r²SCAN+rVV10 can choose the wrong magnetic order, or give one to a crystal that really has none."], "caution": "Some of these results are doubtful; see the notes after them.", "structure": {"cell": {"a": 8.39, "c": 19.649}, "sites": [["Na", "3a", 0, 0, 0], ["Na", "9e", 0.5, 0, 0], ["La", "9d", 0.5, 0, 0.5], ["Ce", "3b", 0, 0, 0.5], ["S", "6c", 0, 0, 0.2465], ["S", "18h", 0.1654, 0.8346, 0.5795]], "relaxed_in": "r²SCAN+rVV10", "starting_structure": "a calculated one from the Alexandria database"}, "values": {"electron_mass_mₑ": 1.1, "electron_masses_by_direction_mₑ": {"in the ab plane": 1.2, "along c": 0.97}, "electron_density_of_states_mass_mₑ": 1.0, "effective_density_of_conduction_states_at_300_K_per_cm3": 2.6e+19, "distance_to_the_next_conduction_band_of_its_spin_eV": 0.0, "distance_to_the_conduction_bottom_of_the_other_spin_eV": 0.06, "hole_mass_mₑ": "over 50", "hole_masses_by_direction_mₑ": {"in the ab plane": "over 50", "along c": "over 50"}, "hole_density_of_states_mass_mₑ": 18, "effective_density_of_valence_states_at_300_K_per_cm3": 1.9e+21, "distance_to_the_next_valence_band_of_its_spin_eV": 1.98, "distance_to_the_valence_top_of_the_other_spin_eV": 1.97}, "ground_state": {"method": "r²SCAN+rVV10", "program": "dft", "energy_above_hull_meV_per_atom": 0, "magnetic_order": "ferromagnetic", "kind_of_order_is_decided_in_this_method": false}, "notes_on_the_results": {"notes": ["Holes: 1100 mₑ in the ab plane and 10000 along c, with a harmonic mean of 1600. Their density-of-states mass, that of one band with both spins which would hold as many carriers as all their valleys do, is 18.2 mₑ. At the edge's own wavevector, the next band of its spin lies 2.03 eV lower. Among the states within 0.1 eV of the edge, that vertical distance falls to about 1.98 eV. The other spin's edge lies about 1.97 eV lower.", "The gap of these bands, 0.84 eV, is well under HSE06's, 2.94, so their edges may be other states than the real ones, or have other shapes.", "The conduction band may be cerium's 4f, which r²SCAN misplaces.", "The remaining notes are on the crystal's structure and ground state.", "The magnetic order is undecided, since the lowest states are too close to rank with confidence. The spins lie 8.1 Å or more apart and hardly couple, so they would be paramagnetic at all but the lowest temperatures.", "Beside the open 4f shell of trivalent Ce, the gap in r²SCAN+rVV10 usually opens at the 4f levels, and one of this size was typically a third of HSE06's in our tests."]}, "run_times": {"this_property": ["r²SCAN+rVV10 single point with band energies, 6 runs (16 atoms, 128 k-points, spin-polarised): from 39 s (bands at 26 k-points) to 1.8 min (bands at 320 k-points) on 16 vCPUs (Intel Xeon), summing to 7.9 min.", "BoltzTraP2, band interpolation and Boltzmann transport (16 atoms, 10 bands, 259 irreducible k-points): 6 s on 4 vCPUs (AMD EPYC).", "Together these used 2.1 vCPU-hours."]}}